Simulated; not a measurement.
{"formula": "ZrI3", "space_group": "P6_3/mcm", "property": "surface energy and work function", "of": {"face": "(1 1 -2 0)", "termination": "I (out of 3 I), with 2 I (out of 3 I) at 1.21 Å and 2 Zr at 2.41 Å beneath it as cut"}, "method": {"name": "r²SCAN+rVV10 on a slab", "program": "dft", "known_error": "In our r²SCAN tests, work functions were 0.2 eV too low on average and up to 0.7 (37 faces of 16 crystals), and five elements' mean surface energies within 21% of measurement; compounds' are untested."}, "notes": ["The surface stress is rough: in our test on one face of a metal, it went from 0.8 to 1.9 N/m with the mesh and the thickness.", "Layers, chains or molecules can stay where the learned potential left them, with forces under the limit, so the outer atoms' moves are unsure.", "The cut isn't flat, but goes round some atoms.", "The cut breaks no bond between nearest neighbours.", "The slab is bare and stoichiometric. A learned potential (PET-OMat) chose its cut and starting positions, from which r²SCAN+rVV10 relaxed it. A reconstruction may have been missed, and no other thickness was tried.", "The values leave out spin–orbit coupling."], "structure": {"cell": {"a": 7.32, "c": 6.521}, "sites": [["Zr", "2b", 0, 0, 0], ["I", "6g", 0.3295, 0, 0.25]], "relaxed_in": "r²SCAN+rVV10", "starting_structure": "a calculated one from the Materials Project", "slab": {"atoms": 24, "thickness_A": 11.0, "surface_cell": {"a": 6.52, "b": 12.68, "gamma": 90.0}}}, "values": {"surface_energy_J_per_m2": 0.14, "work_function_eV": 3.94, "tensile_surface_stress_averaged_over_directions_N_per_m": -0.1, "outer_atoms_move_out_from_slab_middle_A": {"I": 0.02}}, "ground_state": {"method": "r²SCAN+rVV10", "program": "dft", "energy_above_hull_meV_per_atom": 0, "magnetic_order": "none"}, "run_times": {"this_property": ["The learned potential PET-OMat, first guess at the structure, which DFT may not use (8 atoms): 9 s on 4 vCPUs (AMD EPYC).", "The learned potential PET-OMat, screening and relaxations of candidate slabs, 3 runs (at most 96 atoms): from 43 s (1 face) to 4.1 min (13 faces) on 16 vCPUs (AMD EPYC), summing to 6.2 min.", "r²SCAN+rVV10 relaxation in a fixed cell, 3 runs (cell with vacuum): from 19 s (16 atoms, 30 k-points, 4 steps) to 1.8 min (40 atoms, 12 k-points, 7 steps) on 16 vCPUs (AMD EPYC), summing to 2.8 min.", "r²SCAN+rVV10 single point, 6 runs: from 18 s (8 atoms, 756 k-points) to 75 s (40 atoms, 27 k-points, cell with vacuum) on 16 vCPUs (AMD EPYC), summing to 3.3 min.", "r²SCAN+rVV10 single point with band energies, 3 runs (cell with vacuum): from 33 s (16 atoms, 72 k-points, bands at 16 k-points) to 98 s (40 atoms, 27 k-points, bands at 10 k-points) on 16 vCPUs (AMD EPYC), summing to 3.2 min.", "Together these used 4.2 vCPU-hours.", "These runs were for 3 cuts of its faces together."]}}